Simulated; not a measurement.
{"formula": "ZnNiGe2O6", "space_group": "P2_1/c", "property": "electric field gradients and quadrupole couplings", "method": {"name": "r²SCAN+U (U = 2.4 eV on Ni)", "program": "our DFT code", "known_error": "In our tests on 74 crystals, none a known magnet or with a U, 83 quadrupole couplings lay typically 10% from the measured ones, but small ones can be far off, and in four salts with nearly degenerate d orbitals Fe's Mössbauer splittings were mostly 1.6 to 3 times too large."}, "notes": ["The gradients are for atoms at rest. Vzz is the tensor's principal value of largest size. A coupling is the size of eQVzz/h, for the isotope's tabulated quadrupole moment Q (Stone, IAEA, INDC(NDS)-0833, 2021). A site's number counts its element's sites in the structure's order.", "The gradient at Ni is less sure than the known error says. In our repeats of gradients over 0.3 × 10²¹ V/m² that passed our other checks, our DFT code's and VASP's sizes differed by over a quarter at 17 of 48 sites of Ni and 12 of 44 of Ir, against 4% of all others.", "The gradients are those of the magnetic state, whose order, uneven filling of the orbitals or slight distortion can give a site a gradient or an asymmetry that the structure's symmetry forbids. Where it makes a site's atoms differ, the largest is given. An NQR line leaves out the hyperfine field of that order, which would split it.", "The remaining notes are on the crystal's structure and ground state.", "In our tests on oxides of divalent Mn or Ni, the gap in r²SCAN with a U was mostly too narrow, by up to 1.8 eV.", "r²SCAN+U can choose the wrong magnetic order, or give one to a crystal that really has none."], "caution": "Some of these results are doubtful; see the notes after them.", "structure": {"cell": {"a": 9.62, "b": 9.019, "c": 5.367, "beta": 102.84}, "sites": [["Zn", "4e", 0.2437, -0.0026, 0.4546], ["Ni", "4e", 0.247, 0.1583, 0.9626], ["Ge", "4e", 0.0579, 0.6618, 0.3262], ["Ge", "4e", 0.4552, 0.6568, 0.7464], ["O", "4e", 0.1128, 0.6817, 0.6656], ["O", "4e", 0.129, 0.1653, 0.243], ["O", "4e", 0.1394, 0.5083, 0.2323], ["O", "4e", 0.3594, 0.1645, 0.6825], ["O", "4e", 0.3749, 0.015, 0.2045], ["O", "4e", 0.3818, 0.7138, 1.0074]], "relaxed_in": "r²SCAN+U (U = 2.4 eV on Ni)", "starting_structure": "a calculated one from the Materials Project"}, "values": {"sites": {"Zn": {"Vzz_1e21_V_per_m2": -6.81, "asymmetry": 0.24, "Vzz_axis": "towards a neighbouring O", "isotope": "67Zn", "quadrupole_coupling_size_MHz": 20.1, "highest_NQR_line_MHz": 5.95}, "Ni": {"Vzz_1e21_V_per_m2": -1.42, "asymmetry": 0.34, "isotope": "61Ni", "quadrupole_coupling_size_MHz": 5.56, "highest_NQR_line_MHz": 2.83}, "Ge1": {"Vzz_1e21_V_per_m2": -8.84, "asymmetry": 0.1, "isotope": "73Ge", "quadrupole_coupling_size_MHz": 41.9, "highest_NQR_line_MHz": 6.98}, "Ge2": {"Vzz_1e21_V_per_m2": -7.57, "asymmetry": 0.78, "isotope": "73Ge", "quadrupole_coupling_size_MHz": 35.9, "highest_NQR_line_MHz": 5.67}, "O1": {"Vzz_1e21_V_per_m2": -11.2, "asymmetry": 0.9, "isotope": "17O", "quadrupole_coupling_size_MHz": 6.95, "highest_NQR_line_MHz": 1.87}, "O2": {"Vzz_1e21_V_per_m2": 8.48, "asymmetry": 0.05, "isotope": "17O", "quadrupole_coupling_size_MHz": 5.25, "highest_NQR_line_MHz": 1.57}, "O3": {"Vzz_1e21_V_per_m2": 9.96, "asymmetry": 0.84, "isotope": "17O", "quadrupole_coupling_size_MHz": 6.17, "highest_NQR_line_MHz": 1.68}, "O4": {"Vzz_1e21_V_per_m2": 8.93, "asymmetry": 0.17, "isotope": "17O", "quadrupole_coupling_size_MHz": 5.53, "highest_NQR_line_MHz": 1.65}, "O5": {"Vzz_1e21_V_per_m2": 9.78, "asymmetry": 0.65, "isotope": "17O", "quadrupole_coupling_size_MHz": 6.05, "highest_NQR_line_MHz": 1.7}, "O6": {"Vzz_1e21_V_per_m2": -10.2, "asymmetry": 0.87, "isotope": "17O", "quadrupole_coupling_size_MHz": 6.32, "highest_NQR_line_MHz": 1.71}}}, "ground_state": {"method": "r²SCAN+U", "program": "our DFT code", "energy_above_hull_meV_per_atom": 53, "magnetic_order": "antiferromagnetic"}, "notes_on_the_results": {"notes": ["Where the asymmetry is near 1, Vzz's sign and axis say little.", "The remaining notes are on the crystal's structure and ground state.", "Another structure of this formula, one from the Materials Project in space group C2/c, lies 6 meV per atom below the crystal."]}, "run_times": {"this_property": ["Our DFT code, r²SCAN+U single point with electric field gradients (40 atoms, 84 k-points, spin-polarised): 1.8 min on 16 vCPUs (AMD EPYC)."]}}